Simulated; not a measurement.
{"formula": "Na2PtH6", "space_group": "Fm-3m", "property": "point defect", "of": {"defect": "H vacancy"}, "method": {"name": "r²SCAN supercell at one k-point, searched from several starting structures in PBEsol, corrected for its size, and set against HSE06's band edges", "program": "VASP 6.6.1, with our DFT code for the band edges and the permittivity, and pydefect 0.10.1 for the correction", "known_error": "Seven anion vacancies' levels were 0.6 eV from measured ones on average; formation energies were 0.5 eV off for Schottky and Frenkel pairs, nearly all in halides, and a like calculation of neutral oxygen vacancies was 0.8 eV off."}, "notes": ["Charges from +1 to −1 were calculated, in a supercell of 72 atoms whose images lie 10.3 Å apart. There, at one mean-value k-point, away from Γ, VASP relaxed seven defect structures with PBEsol, and then, with r²SCAN, the best at each charge that the defect held. A relaxation stops, often at its first step in the second functional, once it is predicted to gain under 4 meV more in the first or 8 meV in the second, and that gain is counted. One that runs out of steps may have up to 50 meV left. The size correction (after Kumagai and Oba) uses a static permittivity of 6.6.", "Only the nearest neighbours are listed, so longer bonds may be left out. In such a compound of Pt, HSE06's gap may be too wide as well as too narrow, and the levels' depths err with it. The edges' error also passes into the formation energies of charged states, and of those with a shallow or localised carrier.", "The remaining notes are on the crystal's structure and ground state.", "The gap in r²SCAN is typically 20 to 30% too narrow, by our tests.", "With spin–orbit coupling a gap in r²SCAN is usually too narrow, so it needn't be nearer the real one than the gap without."], "caution": "Some of these results are doubtful; see the notes after them.", "structure": {"cell": {"a": 7.266}, "sites": [["Na", "8c", 0.25, 0.25, 0.25], ["Pt", "4a", 0, 0, 0], ["H", "24e", 0.2251, 0, 0]], "relaxed_in": "r²SCAN", "starting_structure": "a calculated one from the Materials Project"}, "values": {"host_band_gap_eV": 4.61, "stable_charges": [1, 0, -1], "transition_levels": [{"charges": "+1/0", "above_valence_band_eV": 2.33, "below_conduction_band_eV": 2.28}, {"charges": "0/-1", "above_valence_band_eV": 3.86, "below_conduction_band_eV": 0.74}], "formation_energy_with_fermi_level_at_valence_band_top_eV": {"+1": -1.35, "0": 0.98, "-1": 4.84}, "formation_energy_with_fermi_level_in_mid_gap_eV": 0.95, "growth_for_these_energies": {"chemical_potentials_from_elements_at_0_K_eV": {"H": -0.39}, "in_equilibrium_with": ["solid Na₂PtH₄ from the Materials Project"]}, "unpaired_electrons": {"+1": 0, "0": 1, "-1": 0}, "capture_of_a_carrier": {"charge_before": 0, "captures": "hole", "zero_phonon_line_eV": 2.33, "relaxation_energy_eV": 1.19, "mean_phonon_energy_meV": 94, "huang_rhys_factor": null, "classical_barrier_to_nonradiative_capture_eV": 0.27, "emission_peak_if_radiative_eV": 1.14, "emission_width_at_300_K_eV": 0.81}}, "ground_state": {"method": "r²SCAN", "program": "our DFT code", "energy_above_hull_meV_per_atom": 0, "magnetic_order": "none"}, "notes_on_the_results": {"notes": ["Aligned by the mean electrostatic potential, HSE06's valence-band top lies 0.38 eV below r²SCAN's, and its conduction-band bottom 0.27 eV above r²SCAN's, whose gap is 3.95 eV with the supercell's settings. These values leave out spin–orbit coupling, which narrows the ground state's gap by 0.15 eV. Unless it is said below, a deep level stays put while those edges move, so its depth changes by that edge's shift.", "At a charge of +1, one H atom nearby moves 1.1 Å, to lie between two empty sites, and then has 1 Pt at 1.59 Å, while 2 other H atoms move 0.8 to 0.9 Å. At a charge of 0, with one unpaired electron and 66% of the atoms' spin on one Pt, its nearest Pt (at first 1.64 Å away) moves by under 0.05 Å on average. At a charge of −1, one H atom nearby moves 2.3 Å, into the empty site (so that the vacancy is then on that atom's site), and then has 1 Pt at 1.64 Å.", "By these energies the crystal can't form from H₂ at 1000 K and 1 bar (−0.71 eV for H), so the growth that needs the least of that gas is taken, whether or not it is the best.", "At a charge of 0 the defect can capture a hole from the valence-band top, which frees 2.33 eV. The atoms then move, by 3.6 amu^½ Å in mass-weighted distance, and give 1.19 eV to phonons, so the emission peaks at 1.14 eV. Of that relaxation, 0.37 eV is the correction for the cell's size, mostly for the ions' polarisation beyond it. The motion and its forces are only those within the cell. By the forces that set off that motion, the phonons' mean energy is 94 meV, and so the Huang–Rhys factor is 13. That makes the band 0.79 eV wide at half its height in the cold, and 0.81 eV at 300 K. The two states' parabolas cross 0.27 eV up, which is the classical barrier to capture without light. Any error in HSE06's gap passes into these energies. Stiff modes rule the phonons' mean energy, and far softer ones the atoms' motion, so that Huang–Rhys factor can't be trusted. The hole is taken from its band's edge, though by this method it first traps itself in this crystal, by 1.07 eV, which would lower the zero-phonon line by as much. In our tests in GaN, this method's emission peaks were 0.15 to 0.9 eV too low.", "With the Fermi level less than 1.35 eV above the valence-band top its energy is below zero, so it would form until it had pushed the Fermi level back."]}, "run_times": {"this_property": ["Our DFT code, r²SCAN single point (9 atoms, 5×5×5 k-mesh): 3 s on 4 vCPUs (Intel Xeon 6975P-C).", "Our DFT code, HSE06 single point with band energies (9 atoms, 4×4×4 k-mesh, bands at 1 k-point): 6 s on 16 vCPUs (Intel Xeon).", "Our DFT code, r²SCAN single point with band energies (9 atoms, 6×6×6 k-mesh, bands at 4 k-points): 5 s on 4 vCPUs (Intel Xeon).", "Our DFT code, r²SCAN DFPT Γ-point phonons, permittivity and Born charges with their ground state (9 atoms, 5×5×5 k-mesh, further k-points of its own for the field's response): 14 s on 4 vCPUs (Intel Xeon).", "pydefect, finite-size charge corrections, 8 runs: 2 to 3 s each on 4 vCPUs, summing to 19 s.", "Its runs, timed or not, include those on the perfect crystal, and any on an element, but not those behind its hull of competing phases."]}}